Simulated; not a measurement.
{"fragment": "H2O", "formula": "H2O", "covered_by": "dmbd*, 2 in the cell, or 1.3 a nm²", "abbreviations": {"dmbd": "2,3-dimethylbutadiene, C6H10"}, "face": "Ru(0001)", "about": "Part of a network of reactions for the thermal atomic layer deposition of Ru on itself. The slab was cut from the crystal at rev-vdW-DF2's lattice (a = 2.711, c = 4.276 Å), and is 6.4 Å thick, with its lowest 50% of atoms held. In rev-vdW-DF2's tests of this slab with Cl, CO and an adatom, a finer k-mesh than the energies' moved an energy of adsorption by up to 0.01 eV (0.5%), a wider cell (where the site was the same) by 0.01 eV (0.6%), and more held layers by 0.07 eV (3.3%), where the percentages are of those energies' mean size.", "method": "Plane-wave PAW DFT in our DFT code. rev-vdW-DF2 made the structures and vibrations, from starts that learned potentials proposed, and r²SCAN+rVV10, optB88-vdW and RPBE are single points on those structures. optB88-vdW is close kin to rev-vdW-DF2, so their agreement shows little. RPBE has no dispersion, so it binds large fragments too weakly, to the slab and to each other. A star marks what is adsorbed. Energies are electronic, with no zero-point energy unless they say so. PET-MAD ran with D3 dispersion. The slab is Ru100, with its lowest 50 atoms held, in a cell of 1.59 nm² by 25 Å, with a dipole correction. Its k-mesh is 2×2 shifted for structures and 3×3 shifted for energies, which are extrapolated from a Gaussian smearing of 0.2 eV. Each energy had a search for lower electronic states. rev-vdW-DF2's also tested for a magnet, and the other methods have spin only where it found one. In a bond or a structure the slab's atoms are marked (s) and the layer's (l), and z is from the slab's highest atom under the layer alone. Atoms count as bonded within 1.22 times the sum of their covalent radii plus 0.1 Å, and hollows of different stacking aren't told apart. Wavenumbers are with the slab held still, so by the reduced mass the stretch of a bond to one of its atoms is too low, by up to about half where that atom is much the lighter. The layer is held still too, so the stretch of a heavy atom's bond to one of its light atoms can be several times too low. The layer's copies are spectators, and whatever the equation names is added to them. Every structure has that same count, which stay whole on the slab but are arranged anew, and its energy is taken against the layer alone, as its own search arranged it, which needn't be the lowest way. What is added can squeeze the spectators into the rest of a small cell, which can cost more than on a wide face at this coverage. Only a metal atom that is added, bare or in a complex, may bond to spectators, and not if one of its ligands is their like. Any other bond to one counts as another species, and so as another step. Whether such a layer would form, or last at a process's temperature, isn't tested here.", "the_layer_alone_in_rev-vdW-DF2": {"copies_by_their_bonds": {"C to 1 Ru (×2); C to 2 Ru; C to 3 Ru; H to 1 Ru (×2)": 1, "C to 1 Ru (×3); C to 3 Ru": 1}}, "known_errors": ["Against 9 binding energies of H, O and small molecules on Ru, Rh and Ir, derived from measurements, the mean absolute error was 0.33 eV (29% of the mean size) in rev-vdW-DF2, 0.49 (43%) in r²SCAN+rVV10, 0.33 (29%) in optB88-vdW and 0.29 (25%) in RPBE. In rev-vdW-DF2, all of them were too strong. RPBE's error is mostly that of NH₃ and two alkanes, which it binds too weakly or not at all. In rev-vdW-DF2, 7 differences between them of over 0.2 eV (0.61 on average) were 25% off, and 100% had the right sign. So rev-vdW-DF2 missed our pass mark (0.2 eV and 25%, with differences under 50% off and 85% right in sign). Trends between faces are barely tested. No measured case had a halogen, a precursor or a large ligand, or was on Mo or a compound.", "That check is of clean faces. Among spectators only two values were checked, water's binding among O on Ru and CO's barrier to burning among O on Rh (with 0.44 of a layer, against the measured 0.5), and the mean absolute error was 0.18 eV (20% of the mean size) in rev-vdW-DF2, 0.33 (37%) in r²SCAN+rVV10, 0.18 (21%) in optB88-vdW and 0.27 (30%) in RPBE. These are too few for a pass.", "A lower arrangement may exist. A fragment that is no step's reactant has seldom had such a start.", "Of 161 random states and tops on covered faces, a search twice as long from another seed found one lower by over 0.1 eV for 29 (18%), by 1.12 eV at most, and only a higher one for 25. It found one for 1 of the 2 that had none.", "In 14 random cases with no spin in the narrower cells, VASP's r²SCAN+rVV10 gave the saddles' heights over their two ends within 0.008 eV of this program's on average (1.0% of their mean size), and 0.04 eV at worst."], "search": "The learned potential PET-MAD relaxed 69 starts, and then 32 changes to the lowest. Another learned potential relaxed the lowest again. DFT relaxed 4 of the proposed structures.", "reaction": "H2O(g) → H2O*", "its_energy_eV": {"covered": {"rev-vdW-DF2": -0.57, "r²SCAN+rVV10": -0.7, "optB88-vdW": -0.58, "RPBE": -0.15, "range": "0.55 eV, 110% of their mean size (0.13 eV without RPBE)", "signs": "agree"}, "clean": {"rev-vdW-DF2": -0.61, "r²SCAN+rVV10": -0.74, "optB88-vdW": -0.61, "RPBE": -0.17}}, "rise_from_the_clean_face_eV": {"rev-vdW-DF2": 0.04, "r²SCAN+rVV10": 0.05, "optB88-vdW": 0.03, "RPBE": 0.03, "range": "0.02 eV, of values near zero (0.02 eV without RPBE)", "signs": "too near zero to tell"}, "in_rev-vdW-DF2": {"bonded": "O to 1 Ru", "bonded_on_the_clean_face": "O to 1 Ru", "bonds_to_the_slab_Å": {"O1–Ru(s)": [2.33]}, "own_bonds_Å": {"O1–H2": 0.98, "O1–H3": 0.98}, "bader_charge_e": -0.0, "bader_charges_e": {"O1": -1.11, "H2": 0.55, "H3": 0.55}, "work_function_eV": {"the_layer_alone": 4.05, "with_it": 3.95}, "wavenumbers_cm-1": "91 113 154 219 503 538 1532 3448 3529", "to_the_nearest_spectators_Å": ["O1–H(l) 2.82", "H3–H(l) 3.13"], "structure_Å": "O1 0.00 0.00 2.24; H2 0.70 0.69 2.32; H3 -0.85 0.50 2.30; Ru(s) 0.01 -0.10 -0.09; H(l) 1.10 -2.56 1.79; H(l) -3.89 0.00 2.85"}, "notes": ["Some of the clean face's values are from a cell of another width."], "run_times": ["a search for a fragment's layers with the learned potential PET-MAD (212 atoms): 4,407 s on 16 vCPUs (AMD EPYC).", "anneals by molecular dynamics, and relaxations with a learned potential, and not DFT (132 atoms): 113 s on one shared H100.", "relaxations with a learned potential, and not DFT, 2 runs (132 to 135 atoms): 1 to 5 s each on one shared H100.", "rev-vdW-DF2 relaxation of a slab in our DFT code, 8 runs (132 to 135 atoms): 158 to 498 s each on 16 vCPUs (AMD EPYC, Intel Xeon).", "a run of our DFT code that needed more memory (132 atoms): 815 s on 16 vCPUs (AMD EPYC).", "rev-vdW-DF2 single point on a slab in our DFT code, with a search for lower electronic states (132 atoms): 463 s on 32 vCPUs (AMD EPYC).", "a search for a fragment's poses with the learned potential PET-MAD (103 atoms): 114 s on 16 vCPUs (AMD EPYC).", "a search for a fragment's poses among spectators with the learned potential PET-MAD (135 atoms): 353 s on 16 vCPUs (Intel Xeon).", "r²SCAN+rVV10 single point on a slab in our DFT code, with a search for lower electronic states, 2 runs (132 to 135 atoms): 349 to 845 s each on 16 vCPUs (AMD EPYC, Intel Xeon).", "optB88-vdW single point on a slab in our DFT code, with a search for lower electronic states, 2 runs (132 to 135 atoms): 102 to 139 s each on 16 vCPUs (AMD EPYC, Intel Xeon).", "RPBE single point on a slab in our DFT code, with a search for lower electronic states, 2 runs (132 to 135 atoms): 103 to 333 s each on 16 vCPUs (AMD EPYC, Intel Xeon).", "rev-vdW-DF2 single point on a slab in our DFT code, with a search for lower electronic states, 2 runs (132 to 135 atoms): 83 to 778 s each on 16 vCPUs (AMD EPYC).", "rev-vdW-DF2 force constants of an adsorbate by finite differences in our DFT code (135 atoms): 547 s on 16 vCPUs (AMD EPYC)."]}